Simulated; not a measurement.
{"material": "amorphous Hf₆₆Si₂₁Al₁₃ oxide", "family": "amorphous high-κ oxides", "design": {"base": "Hf", "second": "Si", "second_percent": 21, "third": "Al", "third_percent": 13, "fourth": null, "fourth_percent": 0, "nitrogen": 0}, "nominal_atomic_percent": {"Al": 4.43, "Hf": 22.49, "O": 65.93, "Si": 7.16}, "method": "One cell of this glass, which learned potentials quenched from the melt and DFT then relaxed. One cell's values scatter about the glass's. Springs kept the hot anions from pairing. So fast a quench leaves more disorder than a real glass has, and the composition may really crystallise or unmix. VASP then calculated the cells in r²SCAN+rVV10 at one k-point, without spin. A cell counts as relaxed if no force is over 0.15 eV/Å. A learned potential proposes how the ions follow a strain or a field, and directions in which it slides are pinned. That can leave one cell's modulus a fifth too high. The moduli are Voigt's averages, an upper bound. Neighbours are counted within 1.32 times the cation's usual distance to its three nearest anions, and their means are over the cations. The mean bond length averages each kind of bond's median. The formation energy is from the elements' crystals and molecules, whose runs had their own cutoff and k-meshes, with no correction. The electrons' responses are plain r²SCAN's. The spectrum is of independent electrons on a finer mesh, with the empty bands raised by HSE06's shift. Tauc's line is fitted where α is 30,000 to 200,000 per cm, and no gap is given where it ends well below the cells' lowest transitions. The index is at 633 nm, from ε∞ in a finite field, with that spectrum's dispersion.", "check_against_measurements": {"summary": "Against measurements on dense films and bulk glasses of oxides and oxynitrides, this method's mean error, and its root-mean-square error in a change, were: density 1% low and 5% (45 cases); Young's modulus 18% low and 21% (29 cases); index 1% high and 3% (34 cases); dielectric constant κ 3% low and 37% (76 cases); Tauc gap 13% low and 23% (31 cases, and 1 with no value). Over amorphous materials of all sorts, they were 1% high and 2% for 50 bond lengths, and 1% high and 13% for 53 coordination numbers. No formation energy or thermal conductivity was compared.", "properties": {"density": {"bar": "met", "least_change_taken_as_resolved": "12%"}, "Young's modulus": {"bar": "missed, with an error in a change of 21% (23% among films), against a bar of 11% and 64% for predicting no change", "least_change_taken_as_resolved": "26%"}, "refractive index": {"bar": "missed, with an error in a change of 4.1% among films, against a bar of 3.5% and 19% for predicting no change", "least_change_taken_as_resolved": "7%"}, "dielectric constant κ": {"bar": "missed, with an error in a change of 37% (45% among films), against a bar of 15% and 90% for predicting no change", "least_change_taken_as_resolved": "57%"}, "Tauc gap": {"bar": "missed, with an error in a change of 23%, against a bar of 9% and 39% for predicting no change", "least_change_taken_as_resolved": "26%"}, "mean bond length": {"bar": "missed, with an error in a change of 2.7% among films, against a bar of 2% and 22% for predicting no change", "least_change_taken_as_resolved": "4%"}, "mean coordination number": {"bar": "missed, with an error in a change of 13% (15% among films), against a bar of 10% and 69% for predicting no change", "least_change_taken_as_resolved": "17%"}}}, "atoms_in_the_cell": {"Al": 4, "Hf": 23, "O": 66, "Si": 7}, "density_g_per_cm3": 7.274, "youngs_modulus_gpa": 116.916, "mean_coordination": 5.676, "mean_bond_length_angstrom": 2.014, "formation_energy_ev_per_atom": -3.492, "bulk_modulus_gpa": 99.802, "shear_modulus_gpa": 44.804, "failures": [], "structure_from_the_learned_potential": {"cubic_cell_side_angstrom": 10.792, "positions_angstrom": {"Al": [[7.019, 9.249, 3.076], [2.947, 7.59, 4.464], [1.366, 3.382, 3.254], [6.387, 4.298, 5.893]], "Hf": [[7.674, 1.833, 8.298], [7.545, 7.71, 9.411], [9.477, 7.865, 1.609], [5.715, 4.485, 8.932], [2.484, 4.147, 0.004], [3.275, 4.865, 5.584], [9.742, 10.716, 9.898], [5.32, 7.216, 6.863], [4.857, 3.392, 2.906], [8.4, 7.434, 4.986], [3.971, 7.214, 9.774], [9.706, 4.86, 9.96], [1.015, 1.329, 5.845], [1.562, 0.966, 1.653], [9.383, 4.416, 5.355], [0.971, 3.764, 7.576], [4.525, 1.568, 0.128], [6.663, 5.968, 1.794], [8.555, 9.927, 6.823], [7.413, 2.852, 0.528], [0.495, 6.782, 6.609], [2.112, 0.688, 9.128], [9.73, 10.327, 3.627]], "O": [[0.785, 9.896, 8.922], [10.227, 5.063, 7.19], [3.171, 7.749, 2.777], [6.759, 3.429, 7.401], [2.948, 0.297, 0.4], [1.21, 1.705, 3.807], [6.785, 4.818, 10.718], [10.464, 5.921, 1.022], [0.389, 10.363, 2.303], [1.46, 3.063, 1.506], [9.262, 3.758, 1.032], [10.541, 4.193, 3.386], [7.7, 3.314, 4.903], [5.486, 10.0, 2.96], [2.52, 8.95, 5.439], [3.906, 5.128, 9.541], [0.597, 7.298, 8.565], [2.471, 0.232, 6.976], [6.107, 1.578, 1.304], [3.961, 0.243, 4.892], [6.028, 2.501, 9.67], [8.679, 9.226, 8.868], [2.735, 5.942, 0.898], [8.649, 3.37, 9.285], [0.532, 0.992, 10.665], [8.623, 5.843, 2.671], [4.15, 3.404, 0.943], [4.804, 5.539, 2.614], [8.843, 6.33, 9.086], [9.344, 0.669, 8.057], [4.262, 0.331, 9.076], [6.948, 7.509, 3.31], [2.376, 8.267, 10.267], [7.569, 5.647, 5.684], [0.799, 4.307, 9.583], [2.868, 4.132, 3.644], [3.844, 1.425, 2.617], [7.727, 1.055, 6.117], [10.357, 10.749, 5.527], [8.601, 1.225, 3.536], [10.507, 8.674, 0.032], [7.772, 7.371, 0.595], [2.059, 5.38, 7.224], [9.748, 8.285, 6.386], [8.389, 9.613, 1.979], [7.171, 8.199, 6.77], [10.497, 2.886, 5.988], [3.687, 7.49, 7.876], [4.744, 9.589, 6.928], [1.83, 6.373, 5.021], [7.947, 9.546, 4.657], [5.046, 3.927, 4.839], [2.968, 2.505, 9.661], [4.388, 6.829, 5.156], [10.032, 6.218, 5.01], [9.884, 8.222, 3.508], [2.308, 3.1, 6.115], [5.029, 5.131, 6.955], [6.732, 3.939, 2.285], [5.554, 8.814, 9.378], [6.059, 6.483, 8.758], [0.91, 1.793, 7.979], [5.996, 1.603, 4.024], [6.707, 0.027, 8.117], [8.257, 1.13, 10.397], [5.026, 7.175, 0.841]], "Si": [[9.783, 4.872, 2.098], [7.547, 1.707, 4.641], [4.829, 0.515, 3.564], [3.828, 6.634, 1.863], [5.312, 10.102, 8.419], [0.899, 8.428, 9.642], [3.428, 10.092, 6.076]]}}, "structure_relaxed_by_dft": {"cubic_cell_side_angstrom": 10.766, "positions_angstrom": {"Al": [[7.006, 9.235, 3.069], [2.925, 7.56, 4.455], [1.36, 3.359, 3.247], [6.368, 4.293, 5.87]], "Hf": [[7.658, 1.838, 8.279], [7.517, 7.704, 9.398], [9.468, 7.841, 1.626], [5.708, 4.476, 8.903], [2.477, 4.136, 0.0], [3.267, 4.84, 5.562], [9.71, 10.688, 9.895], [5.315, 7.197, 6.838], [4.851, 3.377, 2.887], [8.38, 7.426, 4.985], [3.963, 7.19, 9.741], [9.689, 4.871, 9.92], [1.021, 1.317, 5.84], [1.553, 0.957, 1.649], [9.353, 4.406, 5.363], [0.979, 3.748, 7.557], [4.517, 1.569, 0.104], [6.652, 5.96, 1.788], [8.555, 9.917, 6.812], [7.404, 2.855, 0.528], [0.495, 6.765, 6.598], [2.108, 0.678, 9.102], [9.716, 10.315, 3.619]], "O": [[0.767, 9.87, 8.894], [10.196, 5.042, 7.201], [3.159, 7.737, 2.772], [6.775, 3.444, 7.376], [2.939, 0.306, 0.388], [1.183, 1.679, 3.789], [6.764, 4.822, 10.697], [10.459, 5.907, 1.002], [0.383, 10.304, 2.27], [1.451, 3.055, 1.498], [9.248, 3.751, 1.025], [10.524, 4.186, 3.388], [7.674, 3.317, 4.885], [5.46, 9.964, 2.96], [2.493, 8.909, 5.443], [3.899, 5.108, 9.513], [0.592, 7.253, 8.568], [2.467, 0.212, 6.982], [6.073, 1.597, 1.318], [3.923, 0.235, 4.88], [6.016, 2.5, 9.639], [8.663, 9.204, 8.849], [2.729, 5.944, 0.874], [8.61, 3.371, 9.289], [0.526, 0.997, 10.637], [8.622, 5.839, 2.653], [4.133, 3.396, 0.935], [4.789, 5.525, 2.6], [8.781, 6.309, 9.036], [9.324, 0.679, 8.056], [4.25, 0.324, 9.044], [6.949, 7.497, 3.304], [2.38, 8.272, 10.238], [7.533, 5.648, 5.669], [0.797, 4.281, 9.557], [2.86, 4.116, 3.627], [3.81, 1.421, 2.62], [7.716, 1.059, 6.104], [10.325, 10.717, 5.526], [8.587, 1.238, 3.52], [10.477, 8.644, 0.033], [7.763, 7.364, 0.598], [2.065, 5.362, 7.202], [9.744, 8.266, 6.383], [8.381, 9.594, 1.98], [7.155, 8.188, 6.742], [10.482, 2.877, 5.962], [3.673, 7.481, 7.847], [4.744, 9.555, 6.9], [1.812, 6.338, 4.995], [7.932, 9.538, 4.644], [5.033, 3.907, 4.821], [2.965, 2.507, 9.611], [4.368, 6.802, 5.138], [10.003, 6.199, 5.017], [9.863, 8.205, 3.527], [2.312, 3.067, 6.089], [5.01, 5.105, 6.934], [6.728, 3.937, 2.284], [5.541, 8.789, 9.353], [6.028, 6.474, 8.73], [0.896, 1.777, 7.951], [5.974, 1.588, 4.023], [6.703, 0.028, 8.107], [8.222, 1.126, 10.392], [5.026, 7.167, 0.832]], "Si": [[9.78, 4.858, 2.089], [7.526, 1.709, 4.628], [4.8, 0.509, 3.556], [3.82, 6.628, 1.852], [5.308, 10.076, 8.39], [0.894, 8.406, 9.626], [3.412, 10.05, 6.069]]}}, "run_times": ["melt and quench on the learned potential PET-MAD-S 1.6 (with VASP's single points, to correct its pressure), 6 runs (97 to 102 atoms): 5,017 to 14,080 s each on 4 vCPUs (AMD EPYC).", "r²SCAN+rVV10 relaxation in VASP, 6 runs (97 to 102 atoms): 255 to 573 s each on 16 vCPUs (AMD EPYC, Intel Xeon).", "r²SCAN response to a field in VASP, 4 runs (97 to 102 atoms): 669 to 1,142 s each on 16 vCPUs (AMD EPYC, Intel Xeon).", "r²SCAN+rVV10 force constants in VASP, 4 runs (97 to 102 atoms): 450 to 733 s each on 16 vCPUs (AMD EPYC).", "r²SCAN+rVV10 elastic constants in VASP, 6 runs (97 to 102 atoms): 831 to 1,490 s each on 16 vCPUs (AMD EPYC, Intel Xeon).", "HSE06 levels in VASP, 4 runs (97 to 102 atoms): 144 to 270 s each on 16 vCPUs (AMD EPYC, Intel Xeon).", "r²SCAN optical spectrum in VASP, 4 runs (97 to 102 atoms): 358 to 741 s each on 16 vCPUs (AMD EPYC, Intel Xeon)."]}